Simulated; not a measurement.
{"formula": "IrF3", "space_group": "R-3c", "property": "point defect", "of": {"defect": "S on F's site"}, "method": {"name": "r²SCAN supercell at one k-point, searched from several starting structures in PBEsol, relaxed in VASP, given its energies by single points in our DFT code, corrected for its size, and set against HSE06's band edges", "program": "VASP 6.6.1 for the supercells' structures, with our DFT code for their energies, our DFT code for the band edges and the permittivity, our DFT code for the search for higher spins, and pydefect 0.10.1 for the correction", "known_error": "Twenty-four acceptors' levels were 0.26 eV from measured ones on average, and mostly too deep; formation energies were 0.5 eV off for Schottky and Frenkel pairs, nearly all in halides, and a like calculation of neutral oxygen vacancies was 0.8 eV off. All those tests but the oxygen vacancies' had VASP's energies for the supercells, and not our DFT code's. For those energies the cells weren't relaxed again in our DFT code, which would usually change the energies only slightly. A capture's relaxation and emission peak are more sensitive to that."}, "notes": ["Charges from +1 to −1 were calculated, in a supercell of 64 atoms whose images lie 9.9 Å apart. There, at one mean-value k-point, away from Γ, VASP relaxed eight defect structures with PBEsol, and then, with r²SCAN, the best at each charge that the defect held. A relaxation stops, often at its first step in the second functional, once it is predicted to gain under 4 meV more in the first or 8 meV in the second, and that gain is counted. One that runs out of steps may have up to 50 meV left. The size correction (after Kumagai and Oba) uses a static permittivity of 5.6 to 6.2 by axis.", "F₂ is taken as no richer than at 1000 K and 1 bar, and all else is at 0 K.", "Only the nearest neighbours are listed, so longer bonds may be left out. In such a compound of Ir, HSE06's gap may be too wide as well as too narrow, and the levels' depths err with it. The edges' error also passes into the formation energies of charged states, and of those with a shallow or localised carrier.", "The remaining notes are on the crystal's structure and ground state.", "In our tests on compounds of Rh, Ir, Pd, Pt or Au with oxygen or a halogen, the gap in r²SCAN was typically 30 to 50% narrower than HSE06's, which may itself be too wide."], "caution": "Some of these results are doubtful; see the notes after them.", "values": {"host_band_gap_eV": 3.23, "stable_charges": null, "transition_levels": [{"charges": "+1/0", "above_valence_band_eV": null, "below_conduction_band_eV": null}, {"charges": "0/-1", "above_valence_band_eV": 2.57, "below_conduction_band_eV": 0.66}], "formation_energy_with_fermi_level_at_valence_band_top_eV": {"+1": null, "0": 1.05, "-1": 3.62}, "formation_energy_with_fermi_level_in_mid_gap_eV": 1.05, "growth_for_these_energies": {"favours_the_defect": "most", "chemical_potentials_from_elements_at_0_K_eV": {"S": -1.13, "F": -2.05}, "in_equilibrium_with": ["elemental Ir", "solid SF₆ from the Materials Project"]}, "unpaired_electrons": {"+1": null, "0": 1, "-1": 0}, "capture_of_a_carrier": {"charge_before": -1, "captures": "hole", "zero_phonon_line_eV": 2.57, "relaxation_energy_eV": 0.18, "mean_phonon_energy_meV": 45, "huang_rhys_factor": null, "classical_barrier_to_nonradiative_capture_eV": null, "emission_peak_if_radiative_eV": 2.39, "emission_width_at_300_K_eV": 0.25}}, "structure": {"cell": {"a": 4.94, "c": 13.723}, "sites": [["Ir", "6b", 0, 0, 0], ["F", "18e", 0.3301, 0, 0.25]], "relaxed_in": "r²SCAN", "starting_structure": "a measured one from the Crystallography Open Database"}, "ground_state": {"method": "r²SCAN", "program": "our DFT code", "energy_above_hull_meV_per_atom": 0, "magnetic_order": "none"}, "notes_on_the_results": {"notes": ["Aligned by the mean electrostatic potential, HSE06's valence-band top lies 1.04 eV below r²SCAN's, and its conduction-band bottom 0.59 eV above r²SCAN's, whose gap is 1.59 eV with the supercell's settings. These values leave out spin–orbit coupling, which narrows the ground state's gap by 0.08 eV. Unless it is said below, a deep level stays put while those edges move, so its depth changes by that edge's shift.", "The formation energies and levels are from single points in our DFT code with r²SCAN, at the same k-point, on the structures that VASP relaxed: the perfect cell's and the defect's at charges of +1, 0 and −1, and also as the trapped hole distorts it. The elements' energies are our DFT code's too, as the chemical potentials are. The structures, the spins, the orbitals that decide which states count and the relaxation that follows a capture are VASP's. So are r²SCAN's own gap and band edges above.", "At a charge of −1, it has 2 Ir at 2.19 Å and 2 F at 2.65 Å, where F had 2 Ir at 2.01 Å and 2 F at 2.82 Å, and lies 0.3 Å off the site. At a charge of 0, with one unpaired electron and 90% of the atoms' spin on one S and two Ir, it has 2 Ir at 2.15 Å, where F had 2 Ir at 2.01 Å. At a charge of +1, it has 2 Ir at 2.10 Å, where F had 2 Ir at 2.01 Å.", "Where a closed shell's last filled and first empty orbitals lay close in energy and were at least partly localised, our DFT code relaxed it in r²SCAN both without spin and as a triplet. For the charge of +1, where they lay 0.13 eV apart, the triplet puts a hole into the valence band, and so isn't counted as a state of the defect; its total energy is 0.22 eV higher than the closed shell's. For the charge of −1, where they lay 0.32 eV apart, the triplet lies 0.19 eV higher than the closed shell. No state with opposed spins and no net moment was sought.", "At a charge of −1 the defect can capture a hole from the valence-band top, which frees 2.57 eV. The atoms then move, by 0.9 amu^½ Å in mass-weighted distance, and give 0.18 eV to phonons, so the emission peaks at 2.39 eV. Of that relaxation, 0.08 eV is the correction for the cell's size, mostly for the ions' polarisation beyond it. The motion and its forces are only those within the cell. By the forces that set off that motion, the phonons' mean energy is 45 meV. That makes the band 0.21 eV wide at half its height in the cold, and 0.25 eV at 300 K. The classical barrier to capture and the Huang–Rhys factor are too sensitive to the small forces that were left on the initial structure to be given. Any error in HSE06's gap passes into these energies. Stiff modes rule the phonons' mean energy, so a Huang–Rhys factor made from it would be a lower bound. In our tests in GaN, this method's emission peaks were 0.15 to 0.9 eV too low.", "This method gives each carrier all of its band edge's move from r²SCAN to HSE06, or none of it, though a carrier may really take a part. Carriers that several atoms near the defect share are given none, which may leave the calculated state too low at a charge of +1. So the energy at a charge of +1 turns on that, and isn't settled. That leaves the list of stable charges and the level (+1/0) unsettled.", "These numbers aren't settled, and are only for information. Counted from the valence-band top, the runs put the level (+1/0) at 0.80 eV.", "With two or more holes, this defect may have a lower structure than the search found, since the atoms around it can then bond or move in more ways than were tried. So the values that this is likeliest to change aren't given, and the others are for the structures that were found."]}, "run_times": {"this_property": ["Our DFT code, r²SCAN single point, 6 runs: from 5 s (8 atoms, 100 k-points) to 64 s (64 atoms, 1 k-point, spin-polarised) on 4 vCPUs, summing to 3.4 min.", "Our DFT code, HSE06 single point with band energies (8 atoms, 100 k-points, bands at 1 k-point): 19 s on 16 vCPUs (AMD EPYC).", "Our DFT code, r²SCAN single point with band energies (8 atoms, 6×6×6 k-mesh, bands at 4 k-points): 7 s on 4 vCPUs (AMD EPYC).", "Our DFT code, r²SCAN DFPT Γ-point phonons, permittivity and Born charges with their ground state (8 atoms, 196 k-points, further k-points of its own for the field's response): 24 s on 16 vCPUs (Intel Xeon).", "pydefect, finite-size charge corrections, 19 runs: 2 to 4 s each on 4 vCPUs, summing to 57 s.", "Our DFT code, r²SCAN relaxation of a supercell's atoms, to compare its spins, 4 runs (64 atoms, 1 k-point): from 94 s (4 steps) to 7.8 min (spin-polarised, 10 steps) on 4 vCPUs (Intel Xeon), summing to 17 min.", "Our DFT code, r²SCAN single point with band energies (8 atoms, 6×6×6 k-mesh, bands at 18 k-points): 12 s on 4 vCPUs (Intel Xeon).", "Its runs, timed or not, include those on the perfect crystal, and any on an element, but not those behind its hull of competing phases."]}}